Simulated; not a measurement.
{"material": "amorphous Al₀.₈Ca₀.₂O₁.₀₂N₀.₂₅ on monolayer MoS₂", "family": "amorphous insulators on monolayer channels", "design": {"channel": "MoS2", "host": "Al", "guest": "Ca", "share": 0.2, "nitrogen": 0.2}, "what": "one cell of amorphous Al₀.₈Ca₀.₂O₁.₀₂N₀.₂₅", "formula": "Al44Ca11N14O56", "method": "Quenched from the melt with the learned potential PET-MAD, which also gave the vibrations, and relaxed with its cell in r²SCAN (our DFT code). The gap with vibrations is from one snapshot, so its difference from the gap at rest is noisy. A gap is at Γ. It passes over one filled level for every 20 anions, and up to as many empty ones that are spread over fewer than ten atoms. Our DFT code is version 0.2.0, and VASP is version 6.6.1, in our patched build r10. PET-MAD gives forces in two ways, as the gradient of its energy and by a quicker direct prediction, which needn't agree with it. This cell was quenched with the gradient, and the glasses in the method's own check against measurements with the direct forces. The optical permittivity is from r²SCAN in VASP.", "check_against_measurements": {"summary": "This method failed its check, against 20 barriers for holes by photoemission on MoS₂ and WS₂ of one or more layers. A change of insulator was 1.31 eV off (root mean square), where 0.5 was allowed and predicting no change gives 1.28. The values were 1.0 eV off, and the worst, one each of TiO₂ and ZnO, 2.5 eV. Three changes of channel on silica were 0.95 eV off, against 0.57. Six conduction edges by internal photoemission were from 0.4 eV too low to 1.4 eV too high. These figures are from before hydrogen was tethered to the anions in the melt. The channel's gap, which the barrier for electrons subtracts, is unchecked, as are the density, the permittivity and the bonds.", "properties": {}}, "caveats": ["By our own rule, a cell is partly crystallised if its cations' strongest Bragg peak is over half a perfect crystal's. Glassy ones have 0.15 to 0.4 of it, and some lie between.", "The hybrid's gaps of these glasses can miss those of real films by about 2 eV either way. Silica's is 9.9 eV against a measured 8.9 (Afanas'ev and Stesmans, 2000)."], "quench_ps": 13.8, "partly_crystallised": false, "density_g_cm3": 2.931, "optical_permittivity_zz": 3.035, "gap_ev": {"r2scan": 3.546, "hse06": 4.445, "dielectric_dependent_pbe0": 5.878, "dielectric_dependent_pbe0_with_vibrations": 5.812}, "cations": {"Al": {"anions_around": 4.159, "median_bond_angstrom": 1.809}, "Ca": {"anions_around": 6.091, "median_bond_angstrom": 2.481}}, "largest_force_left_ev_angstrom": 0.035, "structure_from_learned_potential": {"lattice_angstrom": [[11.55, 0.0, 0.0], [0.0, 11.55, 0.0], [0.0, 0.0, 11.55]], "sites_fractional": [["Al", 0.316, 0.5509, 0.8705], ["N", 0.0898, 0.2125, 0.8669], ["O", 0.2222, 0.9729, 0.9503], ["O", 0.2553, 0.9852, 0.2084], ["Al", 0.867, 0.0514, 0.0387], ["Al", 0.6518, 0.5696, 0.2361], ["O", 0.1128, 0.2198, 0.5882], ["Al", 0.3669, 0.9892, 0.6806], ["Al", 0.5267, 0.167, 0.6675], ["Al", 0.5217, 0.7086, 0.4397], ["Al", 0.506, 0.7374, 0.9481], ["O", 0.064, 0.3853, 0.0054], ["O", 0.691, 0.0146, 0.7994], ["O", 0.0139, 0.2688, 0.3799], ["Ca", 0.0021, 0.72, 0.5084], ["Al", 0.3948, 0.5426, 0.1155], ["Al", 0.7398, 0.6102, 0.9897], ["O", 0.8188, 0.8229, 0.7329], ["Al", 0.9913, 0.8429, 0.2732], ["Al", 0.1179, 0.0594, 0.1876], ["N", 0.891, 0.6669, 0.9299], ["Al", 0.8389, 0.4763, 0.4149], ["O", 0.6572, 0.1894, 0.5692], ["O", 0.1239, 0.7693, 0.2894], ["O", 0.6145, 0.6972, 0.3159], ["Ca", 0.8502, 0.3807, 0.0093], ["O", 0.6416, 0.7201, 0.006], ["Ca", 0.1122, 0.0252, 0.6793], ["O", 0.511, 0.3301, 0.9443], ["O", 0.934, 0.2677, 0.154], ["Ca", 0.2471, 0.8121, 0.1004], ["O", 0.0674, 0.9205, 0.5299], ["O", 0.4054, 0.61, 0.4369], ["Al", 0.9709, 0.2413, 0.5262], ["O", 0.1457, 0.5813, 0.4154], ["O", 0.8784, 0.2354, 0.6924], ["O", 0.2838, 0.4705, 0.5751], ["O", 0.8872, 0.1058, 0.4931], ["O", 0.4396, 0.07, 0.3619], ["Al", 0.3711, 0.9776, 0.9357], ["Al", 0.2125, 0.7529, 0.7108], ["O", 0.0384, 0.9949, 0.3024], ["N", 0.1917, 0.1924, 0.1275], ["Al", 0.8235, 0.9472, 0.8217], ["Al", 0.5844, 0.404, 0.8201], ["Al", 0.8989, 0.7964, 0.0301], ["Ca", 0.3378, 0.2356, 0.9029], ["Al", 0.7312, 0.2783, 0.6701], ["Al", 0.6359, 0.3344, 0.2853], ["Al", 0.067, 0.2145, 0.0296], ["O", 0.2792, 0.0452, 0.5697], ["O", 0.2485, 0.412, 0.8181], ["Ca", 0.7282, 0.861, 0.2765], ["Ca", 0.6207, 0.141, 0.9451], ["O", 0.5262, 0.7542, 0.7984], ["O", 0.8207, 0.613, 0.4712], ["Al", 0.9057, 0.7097, 0.7759], ["O", 0.9326, 0.4876, 0.2961], ["N", 0.681, 0.2926, 0.1329], ["Al", 0.0729, 0.9702, 0.9391], ["Al", 0.0986, 0.3683, 0.8514], ["O", 0.6675, 0.9911, 0.4271], ["N", 0.3863, 0.2501, 0.6602], ["O", 0.6793, 0.4719, 0.9299], ["O", 0.8236, 0.9168, 0.9769], ["Al", 0.4163, 0.2167, 0.3586], ["Al", 0.0102, 0.3551, 0.2574], ["O", 0.4162, 0.609, 0.9751], ["Al", 0.0582, 0.6757, 0.9285], ["Al", 0.2699, 0.6049, 0.5023], ["N", 0.7743, 0.5497, 0.1306], ["O", 0.7838, 0.0577, 0.164], ["O", 0.1797, 0.5878, 0.9488], ["O", 0.2112, 0.7319, 0.5616], ["Ca", 0.517, 0.4546, 0.5105], ["O", 0.6957, 0.4615, 0.3532], ["Al", 0.3341, 0.1072, 0.1519], ["O", 0.4164, 0.8481, 0.9967], ["Al", 0.152, 0.4907, 0.078], ["Al", 0.3458, 0.4, 0.6935], ["N", 0.7209, 0.4369, 0.6638], ["Ca", 0.2438, 0.9011, 0.4203], ["Ca", 0.6331, 0.8662, 0.6823], ["O", 0.4212, 0.0897, 0.0301], ["O", 0.7477, 0.2273, 0.3426], ["Al", 0.7936, 0.2043, 0.1975], ["O", 0.9195, 0.3967, 0.5319], ["Al", 0.1562, 0.6109, 0.2656], ["Al", 0.732, 0.5932, 0.5971], ["O", 0.2662, 0.8905, 0.7328], ["Al", 0.8854, 0.449, 0.6783], ["N", 0.0201, 0.0544, 0.0633], ["Al", 0.9662, 0.9847, 0.4419], ["O", 0.0682, 0.7212, 0.7741], ["O", 0.3884, 0.2409, 0.212], ["O", 0.8388, 0.1756, 0.9424], ["O", 0.8724, 0.606, 0.6748], ["Al", 0.5921, 0.3975, 0.0569], ["O", 0.3194, 0.6535, 0.754], ["O", 0.2885, 0.2533, 0.4263], ["Al", 0.5173, 0.9843, 0.4537], ["O", 0.0558, 0.818, 0.9937], ["O", 0.0535, 0.6017, 0.1338], ["O", 0.5282, 0.3089, 0.3879], ["N", 0.5879, 0.6608, 0.5835], ["Al", 0.9435, 0.164, 0.8212], ["O", 0.4165, 0.0556, 0.8098], ["O", 0.9827, 0.4372, 0.7895], ["N", 0.4672, 0.4861, 0.7512], ["Al", 0.9064, 0.6069, 0.1877], ["O", 0.4581, 0.8466, 0.4503], ["O", 0.8943, 0.8586, 0.3956], ["Al", 0.2671, 0.196, 0.5635], ["O", 0.2846, 0.6283, 0.1802], ["Ca", 0.1557, 0.3897, 0.4456], ["O", 0.6163, 0.2516, 0.7708], ["N", 0.1538, 0.4245, 0.2348], ["Al", 0.7354, 0.124, 0.4543], ["O", 0.5047, 0.0174, 0.6095], ["Al", 0.2623, 0.3239, 0.1791], ["Al", 0.4819, 0.6398, 0.7106], ["N", 0.889, 0.7691, 0.1823], ["O", 0.3012, 0.4239, 0.063], ["N", 0.9703, 0.0057, 0.816], ["N", 0.5298, 0.4882, 0.1716]]}, "structure_after_r2scan": {"lattice_angstrom": [[11.245, -0.062, 0.359], [-0.062, 11.584, 0.348], [0.359, 0.348, 11.853]], "sites_fractional": [["Al", 0.3279, 0.548, 0.8763], ["N", 0.084, 0.2285, 0.876], ["O", 0.2319, 0.0094, 0.9252], ["O", 0.2555, 0.9812, 0.1898], ["Al", 0.8624, 0.0475, 0.0378], ["Al", 0.6469, 0.5664, 0.2383], ["O", 0.1088, 0.2241, 0.5916], ["Al", 0.363, 0.9881, 0.6796], ["Al", 0.5215, 0.1607, 0.6852], ["Al", 0.5265, 0.7003, 0.4424], ["Al", 0.5108, 0.7417, 0.9408], ["O", 0.0591, 0.3992, 0.0082], ["O", 0.6911, 0.0162, 0.7998], ["O", 0.0101, 0.2658, 0.3906], ["Ca", 0.0026, 0.7154, 0.5005], ["Al", 0.3983, 0.5471, 0.1151], ["Al", 0.7411, 0.6141, 0.9953], ["O", 0.8302, 0.8324, 0.7375], ["Al", 0.9872, 0.842, 0.2726], ["Al", 0.1166, 0.0557, 0.1738], ["N", 0.8959, 0.6734, 0.932], ["Al", 0.8323, 0.4705, 0.4191], ["O", 0.66, 0.1942, 0.5773], ["O", 0.1184, 0.7642, 0.2932], ["O", 0.6197, 0.6917, 0.3154], ["Ca", 0.8499, 0.3893, 0.0186], ["O", 0.6428, 0.7251, 0.0034], ["Ca", 0.098, 0.0049, 0.6593], ["O", 0.523, 0.328, 0.9557], ["O", 0.9431, 0.261, 0.1583], ["Ca", 0.244, 0.8032, 0.0965], ["O", 0.0702, 0.9152, 0.5093], ["O", 0.4098, 0.6, 0.4326], ["Al", 0.9638, 0.2368, 0.5386], ["O", 0.1494, 0.5754, 0.4165], ["O", 0.8787, 0.2325, 0.6935], ["O", 0.2815, 0.4676, 0.5841], ["O", 0.8847, 0.0965, 0.5024], ["O", 0.4112, 0.0515, 0.3721], ["Al", 0.3828, 0.9841, 0.9276], ["Al", 0.2173, 0.7455, 0.7008], ["O", 0.0316, 0.9958, 0.2924], ["N", 0.1947, 0.1947, 0.1116], ["Al", 0.8256, 0.9509, 0.8254], ["Al", 0.5925, 0.4079, 0.8269], ["Al", 0.9021, 0.7989, 0.0296], ["Ca", 0.3023, 0.2155, 0.8883], ["Al", 0.7287, 0.2787, 0.6761], ["Al", 0.6479, 0.3277, 0.2874], ["Al", 0.0578, 0.2201, 0.0336], ["O", 0.2764, 0.0596, 0.5829], ["O", 0.2461, 0.4184, 0.8264], ["Ca", 0.7231, 0.8649, 0.2791], ["Ca", 0.6229, 0.1491, 0.9472], ["O", 0.5355, 0.7533, 0.7939], ["O", 0.8192, 0.6036, 0.473], ["Al", 0.9054, 0.7086, 0.7754], ["O", 0.9278, 0.4811, 0.2969], ["N", 0.6894, 0.2945, 0.1394], ["Al", 0.0798, 0.9836, 0.9303], ["Al", 0.093, 0.3835, 0.858], ["O", 0.6646, 0.001, 0.4237], ["N", 0.3871, 0.26, 0.6677], ["O", 0.6852, 0.4797, 0.9386], ["O", 0.821, 0.9174, 0.9784], ["Al", 0.4085, 0.1997, 0.3542], ["Al", 0.0068, 0.3482, 0.2644], ["O", 0.4203, 0.6153, 0.9756], ["Al", 0.0649, 0.6868, 0.9185], ["Al", 0.27, 0.5995, 0.5022], ["N", 0.7765, 0.5531, 0.1341], ["O", 0.7774, 0.0518, 0.1655], ["O", 0.1835, 0.5978, 0.9506], ["O", 0.213, 0.7255, 0.557], ["Ca", 0.4765, 0.4175, 0.4817], ["O", 0.6872, 0.454, 0.3592], ["Al", 0.3358, 0.1088, 0.1361], ["O", 0.4136, 0.8499, 0.9849], ["Al", 0.1501, 0.4962, 0.0787], ["Al", 0.3497, 0.4084, 0.7052], ["N", 0.7195, 0.4379, 0.6852], ["Ca", 0.2546, 0.899, 0.4062], ["Ca", 0.6448, 0.8756, 0.6797], ["O", 0.4306, 0.0896, 0.018], ["O", 0.7631, 0.2251, 0.3416], ["Al", 0.796, 0.1948, 0.198], ["O", 0.9118, 0.3948, 0.5365], ["Al", 0.1573, 0.6065, 0.2681], ["Al", 0.7262, 0.59, 0.6], ["O", 0.2604, 0.8834, 0.7261], ["Al", 0.8853, 0.4558, 0.6801], ["N", 0.0195, 0.0522, 0.0581], ["Al", 0.9613, 0.9822, 0.4339], ["O", 0.07, 0.7201, 0.7673], ["O", 0.3817, 0.2295, 0.212], ["O", 0.836, 0.1764, 0.9465], ["O", 0.8705, 0.6155, 0.6714], ["Al", 0.592, 0.3946, 0.0641], ["O", 0.3237, 0.653, 0.7528], ["O", 0.307, 0.2715, 0.4404], ["Al", 0.5116, 0.9794, 0.4556], ["O", 0.0655, 0.8258, 0.981], ["O", 0.0606, 0.6063, 0.1436], ["O", 0.5356, 0.2721, 0.3798], ["N", 0.5877, 0.666, 0.5841], ["Al", 0.9466, 0.1724, 0.8227], ["O", 0.4288, 0.0568, 0.7942], ["O", 0.9788, 0.4444, 0.788], ["N", 0.4662, 0.4904, 0.7731], ["Al", 0.9066, 0.6088, 0.1917], ["O", 0.4618, 0.8388, 0.4446], ["O", 0.8865, 0.856, 0.3957], ["Al", 0.2684, 0.2091, 0.5777], ["O", 0.2924, 0.6333, 0.185], ["Ca", 0.1512, 0.3856, 0.4455], ["O", 0.6085, 0.2487, 0.7765], ["N", 0.1546, 0.4189, 0.2345], ["Al", 0.7334, 0.128, 0.4606], ["O", 0.504, 0.0124, 0.6036], ["Al", 0.263, 0.3225, 0.1688], ["Al", 0.4865, 0.6415, 0.7131], ["N", 0.8902, 0.7723, 0.1816], ["O", 0.3034, 0.4351, 0.0602], ["N", 0.9755, 0.0171, 0.8172], ["N", 0.5268, 0.4841, 0.1763]]}, "run_times": ["r²SCAN and HSE06 on the channel in our DFT code, 2 runs (3 to 12 atoms): 8 to 30 s each on 16 vCPUs (AMD EPYC, Intel Xeon).", "melt and quench of the film with PET-MAD, 16 runs (148 atoms): 2,238 to 3,817 s each on 4 vCPUs (AMD EPYC).", "relaxation of the sheet on the film with PET-MAD and D3, 16 runs (184 atoms): 375 to 925 s each on 4 vCPUs (AMD EPYC).", "r²SCAN+rVV10 relaxation of the stack in our DFT code, 16 runs (184 atoms): 57 to 142 s each on 16 vCPUs (AMD EPYC, Intel Xeon).", "melt, quench and vibrations of the glass with PET-MAD, on its energy's gradient, 6 runs (125 atoms): 2,591 to 2,903 s each on 4 vCPUs (Intel Xeon).", "r²SCAN relaxation of the glass in our DFT code, 6 runs (125 atoms): 90 to 636 s each on 16 vCPUs (AMD EPYC, Intel Xeon).", "levels of the glass in our DFT code, once with HSE06 and twice with dielectric-dependent PBE0, 6 runs (125 atoms): 175 to 509 s each on 16 vCPUs (AMD EPYC, Intel Xeon)."]}